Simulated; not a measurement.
{"formula": "Sr2SbCl", "space_group": "I4_1/amd", "property": "relaxed structure and formation energy", "method": {"name": "r²SCAN+rVV10", "program": "dft", "known_error": "On compounds with a large volume per atom in our tests, it missed measured formation enthalpies by 0.06 eV per atom and volumes by 1.7% on average. Its competing phases and elements may have used any of our builds. Put on one zero, their energies agreed within 0.13 meV per atom in nine of ten, but about one magnetic run in fifty ended in another state."}, "notes": ["A learned potential took the relaxation's first steps, and DFT finished it. No distortion of lower symmetry was looked for, except any that an order of spins or orbitals brings, so the crystal may be unstable against one.", "The values with spin–orbit coupling rest on a further run, with no atom moved. All the others leave it out.", "The hull is built from a list of measured and predicted phases of these elements, in the same method. Most of those were relaxed by a learned potential and then loosely by DFT, which in a few left the potential's cell as it was.", "The formation energy is relative to fcc Sr (ferromagnetic in r²SCAN+rVV10, unlike the real metal; the moments lower that metal by about 8 meV per Sr atom), rhombohedral Sb and Cl₂ molecules.", "Our list of phases has no other structure of this formula, so none was compared.", "Without spin–orbit coupling, a narrow gap in r²SCAN+rVV10 of a compound of Sb, Te, Hg or Tl can be too wide as well as too narrow."], "structure": {"origin_choice": 2, "cell": {"a": 6.452, "c": 13.061}, "sites": [["Sr", "8e", 0, 0.25, 0.1216], ["Sb", "4a", 0, 0.75, 0.125], ["Cl", "4b", 0, 0.25, 0.375]], "relaxed_in": "r²SCAN+rVV10", "before_relaxation": {"source": "a calculated one from the Alexandria database", "space_group": "I4_1/amd", "origin_choice": 2, "cell": {"a": 6.511, "c": 13.353}, "sites": [["Sr", "8e", 0, 0.25, 0.1182], ["Sb", "4a", 0, 0.75, 0.125], ["Cl", "4b", 0, 0.25, 0.375]]}}, "values": {"formation_energy_eV_per_atom": -1.872, "energy_above_hull_meV_per_atom": 71, "cohesive_energy_eV_per_atom": 3.87, "band_gap_eV": 1.05, "gap_is_direct": true, "least_direct_gap_eV": 1.05, "density_g_per_cm3": 4.06, "volume_Å3_per_atom": 33.98, "magnetic_order": "none", "formation_energy_with_spin_orbit_eV_per_atom": -1.873, "band_gap_with_spin_orbit_eV": 1.02, "least_direct_gap_with_spin_orbit_eV": 1.02, "dimensions_of_bonding": 3, "is_polar": false, "nearest_neighbours_Å": {"Sr–Sb": 3.22, "Sr–Cl": 3.23}, "neighbours": {"Sr": "3 Sb (1 at 3.22 and 2 at 3.23 Å) and 3 Cl (2 at 3.23 and 1 at 3.31 Å)", "Sb": "6 Sr (2 at 3.22 and 4 at 3.23 Å) [octahedron]", "Cl": "6 Sr (4 at 3.23 and 2 at 3.31 Å) [ClSr₆ octahedron]"}, "lowest_mixture_of_other_formulas": [{"formula": "Sr5Sb3Cl", "space_group": "P6_3/mcm", "share_of_atoms": 0.75, "formation_energy_eV_per_atom": -1.613, "structure_is_from": "our own calculations"}, {"formula": "SrCl2", "space_group": "Pnma", "share_of_atoms": 0.25, "formation_energy_eV_per_atom": -2.932, "structure_is_by_analogy": true}], "energy_above_that_mixture_meV_per_atom": 71}, "notes_on_the_results": {"notes": ["Through its 3 Cl, Sr shares edges with 2 Sr, and corners with 11 Sr (Sr–Cl–Sr 89 to 180°). That count leaves out Sb.", "The SrCl₂ in the mixture lies 9 meV per atom below a measured form, which is in space group Fm-3m (COD 1541509).", "The relaxed crystal is itself among the listed phases, one from Alexandria.", "No moments survive from a start with parallel spins.", "The band gap is direct, at the zone-boundary point k = (0, 0, 1). The conduction bands are as low at Γ, to within 0.01 eV. Here k is in the reciprocal axes of the conventional cell."]}, "run_times": {"relaxation_and_ground_state": ["The learned potential PET-MAD, first guess at the structure, which DFT may not use (8 atoms): 11 s on 4 vCPUs (Intel Xeon).", "r²SCAN+rVV10 single point, 3 runs (8 atoms): from 3 s (3×3×3 k-mesh) to 6 s (147 k-points) on 4 vCPUs, summing to 14 s.", "r²SCAN+rVV10 relaxation (8 atoms, 32 k-points, 5 steps): 18 s on 4 vCPUs (Intel Xeon).", "r²SCAN+rVV10 single point with band energies, 2 runs (8 atoms, 32 k-points): 4 s (bands at 6 k-points) and 13 s (bands at 40 k-points) on 4 vCPUs.", "r²SCAN+rVV10+SOC single point with band energies (8 atoms, 3×3×3 k-mesh, bands at 8 k-points): 9 s on 4 vCPUs (AMD EPYC).", "Together these used 4.6 vCPU-minutes."]}}